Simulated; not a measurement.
{"material": "amorphous In₇₀Zn₁₃Hf₁₀Sn₇ oxide", "family": "amorphous oxide semiconductors", "design": {"base": "In", "second": "Zn", "second_percent": 13, "third": "Sn", "third_percent": 7, "fourth": "Hf", "fourth_percent": 10}, "nominal_atomic_percent": {"Hf": 3.97, "In": 27.78, "O": 60.32, "Sn": 2.78, "Zn": 5.16}, "method": "One cell of this glass, which learned potentials quenched from the melt and DFT then relaxed. One cell's values scatter about the glass's. Springs kept the hot anions from pairing. So fast a quench leaves more disorder than a real glass has, and the composition may really crystallise or unmix. VASP then calculated the cells in r²SCAN+rVV10 at one k-point, without spin. A cell counts as relaxed if no force is over 0.15 eV/Å. A learned potential proposes how the ions follow a strain or a field, and directions in which it slides are pinned. That can leave one cell's modulus a fifth too high. The moduli are Voigt's averages, an upper bound. Neighbours are counted within 1.32 times the cation's usual distance to its three nearest anions, and their means are over the cations. The mean bond length averages each kind of bond's median. The formation energy is from the elements' crystals and molecules, whose runs had their own cutoff and k-meshes, with no correction. The electrons' responses are plain r²SCAN's. ε∞ is from our DFT code, by perturbation theory on a 3×3×3 mesh, with the cells as VASP had relaxed them. The ions' part of κ is VASP's, with Born charges from a finite field at one k-point. The spectrum is VASP's, of independent electrons on a 3×3×3 mesh, with the empty bands raised by HSE06's shift. Tauc's line is fitted where α is 30,000 to 200,000 per cm, and no gap is given where it ends well below the cells' lowest transitions. The index is at 633 nm, from our DFT code's ε∞, with that spectrum's dispersion.", "check_against_measurements": {"summary": "Against measurements on dense films and bulk glasses of oxides and oxynitrides, this method's mean error, and its root-mean-square error in a change, were: density 1% low and 5% (45 cases); Young's modulus 18% low and 21% (29 cases); index 1% high and 3% (34 cases); dielectric constant κ 3% low and 37% (76 cases); Tauc gap 13% low and 23% (31 cases, and 1 with no value). Over amorphous materials of all sorts, they were 1% high and 2% for 50 bond lengths, and 1% high and 13% for 53 coordination numbers. No formation energy or thermal conductivity was compared. Those cases had ε∞ from VASP's finite field at one k-point, so the index and κ with our DFT code's ε∞ haven't been compared with measurements.", "properties": {"density": {"bar": "met", "least_change_taken_as_resolved": "12%"}, "Young's modulus": {"bar": "missed, with an error in a change of 21% (23% among films), against a bar of 11% and 64% for predicting no change", "least_change_taken_as_resolved": "26%"}, "refractive index": {"bar": "missed, with an error in a change of 4.1% among films, against a bar of 3.5% and 19% for predicting no change", "least_change_taken_as_resolved": "7%"}, "dielectric constant κ": {"bar": "missed, with an error in a change of 37% (45% among films), against a bar of 15% and 90% for predicting no change", "least_change_taken_as_resolved": "57%"}, "mean bond length": {"bar": "missed, with an error in a change of 2.7% among films, against a bar of 2% and 22% for predicting no change", "least_change_taken_as_resolved": "4%"}, "mean coordination number": {"bar": "missed, with an error in a change of 13% (15% among films), against a bar of 10% and 69% for predicting no change", "least_change_taken_as_resolved": "17%"}}}, "atoms_in_the_cell": {"Hf": 4, "In": 28, "O": 60, "Sn": 2, "Zn": 6}, "density_g_per_cm3": 6.92, "youngs_modulus_gpa": 94.344, "mean_coordination": 5.45, "mean_bond_length_angstrom": 2.124, "formation_energy_ev_per_atom": -1.96, "static_dielectric_constant": 17.167, "refractive_index": 2.151, "bulk_modulus_gpa": 95.295, "shear_modulus_gpa": 35.335, "electronic_dielectric_constant": 4.376, "hse06_gap_between_levels_at_gamma_ev": 2.258, "failures": [], "structure_from_the_learned_potential": {"cubic_cell_side_angstrom": 10.999, "positions_angstrom": {"Hf": [[5.461, 3.505, 9.288], [5.972, 4.239, 6.175], [6.441, 5.903, 0.235], [1.986, 6.9, 0.758]], "In": [[1.055, 10.399, 2.164], [0.324, 4.245, 5.679], [6.036, 1.281, 0.724], [0.364, 3.645, 0.251], [1.555, 7.902, 4.255], [7.653, 1.077, 8.222], [3.937, 10.085, 1.741], [10.153, 5.27, 2.776], [2.879, 2.97, 6.678], [1.119, 9.657, 9.969], [8.881, 1.935, 3.575], [1.013, 2.12, 3.385], [4.375, 8.967, 9.366], [6.498, 4.311, 3.075], [9.563, 8.293, 2.095], [8.304, 3.251, 0.16], [3.476, 6.498, 6.773], [6.882, 10.143, 3.422], [8.945, 4.626, 8.089], [8.278, 6.896, 5.528], [7.137, 9.095, 10.987], [4.311, 1.821, 3.936], [2.736, 1.297, 9.969], [3.436, 4.023, 0.824], [2.882, 5.012, 3.82], [9.446, 0.362, 0.545], [10.001, 10.14, 5.373], [5.396, 7.301, 3.749]], "O": [[10.931, 8.643, 8.635], [2.433, 10.682, 0.372], [5.859, 7.605, 10.112], [1.614, 5.68, 7.081], [3.983, 4.563, 5.743], [4.775, 7.946, 7.51], [4.165, 3.584, 2.793], [8.99, 6.861, 3.487], [0.669, 3.892, 2.361], [1.726, 5.199, 10.81], [5.325, 10.282, 10.978], [3.22, 10.486, 8.467], [2.032, 3.308, 4.75], [9.186, 2.578, 7.856], [6.026, 6.187, 2.112], [6.572, 3.897, 1.041], [10.568, 0.928, 2.406], [0.044, 6.988, 1.287], [7.45, 5.438, 6.927], [0.7, 0.151, 6.159], [6.322, 2.744, 7.504], [6.771, 8.568, 4.932], [10.463, 2.43, 4.899], [2.014, 2.501, 0.468], [9.944, 5.576, 6.344], [0.89, 5.903, 4.166], [2.327, 8.631, 2.314], [9.982, 2.18, 10.602], [3.762, 1.235, 5.836], [6.378, 5.725, 4.728], [10.232, 6.022, 8.913], [2.544, 0.645, 3.103], [5.387, 0.558, 2.633], [8.361, 10.416, 9.896], [2.61, 8.114, 10.257], [5.058, 5.093, 7.926], [10.75, 9.687, 0.624], [10.956, 9.235, 3.635], [6.13, 10.676, 7.812], [3.522, 6.984, 4.631], [6.134, 2.867, 4.605], [3.809, 2.386, 8.447], [8.151, 9.792, 1.761], [5.428, 8.918, 2.51], [1.766, 8.256, 6.365], [9.912, 8.191, 6.101], [3.181, 5.933, 1.962], [9.27, 10.965, 7.315], [8.352, 0.135, 4.49], [8.571, 3.946, 3.303], [0.928, 3.01, 7.382], [9.621, 4.796, 0.663], [7.37, 4.758, 9.661], [7.954, 1.534, 1.576], [8.211, 7.302, 0.406], [7.698, 8.018, 7.695], [6.935, 2.044, 9.944], [4.507, 2.33, 10.852], [0.831, 0.601, 9.119], [4.743, 5.043, 10.521]], "Sn": [[0.149, 7.07, 7.345], [10.8, 1.373, 7.553]], "Zn": [[6.34, 6.673, 8.238], [9.055, 9.228, 8.37], [6.352, 9.1, 6.76], [2.029, 10.064, 6.987], [9.818, 6.49, 10.675], [4.63, 0.721, 7.434]]}}, "structure_relaxed_by_dft": {"cubic_cell_side_angstrom": 10.981, "positions_angstrom": {"Hf": [[5.461, 3.508, 9.289], [5.977, 4.202, 6.152], [6.455, 5.913, 0.227], [1.996, 6.916, 0.774]], "In": [[1.042, 10.372, 2.157], [0.319, 4.246, 5.665], [6.022, 1.279, 0.728], [0.372, 3.654, 0.24], [1.552, 7.886, 4.26], [7.654, 1.053, 8.235], [3.921, 10.085, 1.743], [10.136, 5.271, 2.758], [2.866, 2.968, 6.679], [1.112, 9.649, 9.942], [8.822, 1.945, 3.599], [0.984, 2.102, 3.398], [4.371, 8.965, 9.346], [6.47, 4.296, 3.052], [9.546, 8.284, 2.083], [8.3, 3.247, 0.17], [3.5, 6.46, 6.778], [6.861, 10.115, 3.417], [8.94, 4.613, 8.081], [8.265, 6.879, 5.513], [7.127, 9.088, 10.955], [4.295, 1.812, 3.943], [2.729, 1.3, 9.952], [3.441, 4.028, 0.822], [2.871, 4.996, 3.816], [9.425, 0.366, 0.56], [9.984, 10.124, 5.353], [5.37, 7.278, 3.741]], "O": [[10.896, 8.589, 8.664], [2.413, 10.672, 0.372], [5.841, 7.599, 10.101], [1.621, 5.671, 7.049], [3.99, 4.519, 5.721], [4.765, 7.941, 7.502], [4.176, 3.574, 2.796], [8.973, 6.862, 3.484], [0.653, 3.87, 2.362], [1.729, 5.207, 10.799], [5.311, 10.272, 10.962], [3.232, 10.496, 8.457], [2.025, 3.285, 4.741], [9.167, 2.567, 7.856], [6.043, 6.195, 2.102], [6.548, 3.897, 1.014], [10.53, 0.912, 2.424], [0.049, 6.97, 1.3], [7.449, 5.397, 6.899], [0.708, 0.167, 6.114], [6.301, 2.71, 7.497], [6.759, 8.541, 4.923], [10.411, 2.426, 4.925], [2.014, 2.497, 0.474], [9.931, 5.582, 6.331], [0.879, 5.888, 4.159], [2.32, 8.603, 2.301], [9.981, 2.171, 10.594], [3.739, 1.214, 5.842], [6.354, 5.698, 4.716], [10.259, 5.977, 8.896], [2.54, 0.628, 3.103], [5.372, 0.558, 2.636], [8.348, 10.417, 9.869], [2.613, 8.111, 10.238], [5.05, 5.091, 7.894], [10.723, 9.665, 0.617], [10.936, 9.21, 3.628], [6.127, 10.651, 7.802], [3.51, 6.965, 4.645], [6.162, 2.825, 4.588], [3.801, 2.41, 8.444], [8.123, 9.778, 1.751], [5.394, 8.903, 2.514], [1.753, 8.272, 6.365], [9.886, 8.187, 6.104], [3.193, 5.93, 1.973], [9.26, 10.939, 7.292], [8.325, 0.125, 4.483], [8.549, 3.951, 3.274], [0.917, 3.021, 7.376], [9.603, 4.801, 0.65], [7.354, 4.763, 9.63], [7.935, 1.543, 1.587], [8.212, 7.296, 0.388], [7.68, 7.99, 7.692], [6.931, 2.05, 9.935], [4.503, 2.335, 10.831], [0.833, 0.597, 9.073], [4.742, 5.059, 10.496]], "Sn": [[0.158, 7.064, 7.328], [10.78, 1.376, 7.511]], "Zn": [[6.338, 6.647, 8.229], [9.043, 9.199, 8.347], [6.329, 9.073, 6.748], [2.063, 10.095, 6.953], [9.836, 6.499, 10.639], [4.653, 0.761, 7.442]]}}, "run_times": ["r²SCAN response to a field in our DFT code, 4 runs (100 to 101 atoms): 32 to 34 s each on one H100."]}